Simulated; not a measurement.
{"material": "amorphous B₃₉N₃₉C₂₂ at 2.855 g/cm³", "family": "covalent amorphous films", "design": {"base": "B", "second": "N", "second_percent": 39, "third": "C", "third_percent": 22, "fourth": null, "fourth_percent": 0, "packing": 79}, "nominal_atomic_percent": {"B": 39.0, "C": 22.0, "N": 39.0}, "method": "One cell of this glass, which learned potentials quenched from the melt and DFT then relaxed. One cell's values scatter about the glass's. Springs hindered gas molecules from forming while it was hot, and where there is Si they also hinder any O from bonding to C or H. The density is an input. So fast a quench leaves far more dangling bonds than a real film has, and the composition may really crystallise or unmix. VASP then calculated the cells in r²SCAN+rVV10 at one k-point, without spin. A cell counts as relaxed if no force is over 0.15 eV/Å. A learned potential proposes how the ions follow a strain or a field, and directions in which it slides are pinned. That can leave one cell's modulus a fifth too high. The moduli are Voigt's averages, an upper bound. Neighbours are counted within 0.4 Å of the sum of their covalent radii but not across four-membered rings, and their means are over the atoms other than hydrogen. The mean bond length averages each kind of bond's median, and leaves out bonds to hydrogen. The formation energy is from the elements' crystals and molecules, whose runs had their own cutoff and k-meshes, with no correction. The electrons' responses are plain r²SCAN's. The spectrum is of independent electrons on a finer mesh, with the empty bands raised by HSE06's shift. The index is at 633 nm, from ε∞ in a finite field, with that spectrum's dispersion. A defect's absorption can pull a cell's index below √ε∞.", "check_against_measurements": {"summary": "Against measurements on deposited films, at their measured densities, this method's mean error, and its root-mean-square error in a change, were: Young's modulus 15% high and 31% (9 cases, and 4 with no value); index 31% high and 76% (10 cases, and 7 with no value); dielectric constant κ 4% low and 23% (13 cases, and 1 with no value). Over amorphous materials of all sorts, they were 1% high and 2% for 50 bond lengths, and 1% high and 13% for 53 coordination numbers. The index did no better than predicting no change. No formation energy or thermal conductivity was compared.", "properties": {"Young's modulus": {"bar": "missed, with an error in a change of 31%, against a bar of 22% and 143% for predicting no change", "least_change_taken_as_resolved": "37%"}, "dielectric constant κ": {"bar": "missed, with an error in a change of 23%, against a bar of 15% and 40% for predicting no change", "least_change_taken_as_resolved": "27%"}, "mean bond length": {"bar": "missed, with an error in a change of 2.7% among films, against a bar of 2% and 22% for predicting no change", "least_change_taken_as_resolved": "4%"}, "mean coordination number": {"bar": "missed, with an error in a change of 13% (15% among films), against a bar of 10% and 69% for predicting no change", "least_change_taken_as_resolved": "17%"}}, "failed": {"refractive index": "an error in a change of 76%, against a bar of 3.5% and 18% for predicting no change"}}, "atoms_in_the_cell": {"B": 39, "C": 22, "N": 39}, "density_g_per_cm3": 2.855, "youngs_modulus_gpa": 431.45, "mean_coordination": 3.48, "mean_bond_length_angstrom": 1.517, "formation_energy_ev_per_atom": -0.461, "pressure_gpa": 0.25, "bulk_modulus_gpa": 256.428, "shear_modulus_gpa": 176.885, "hse06_gap_between_levels_at_gamma_ev": 0.278, "failures": ["It gave no response to a field. The electrons didn't reach self-consistency."], "structure_from_the_learned_potential": {"cubic_cell_side_angstrom": 8.949, "positions_angstrom": {"B": [[0.859, 0.289, 0.754], [3.469, 1.993, 1.005], [8.843, 3.098, 6.774], [8.006, 4.193, 2.104], [7.149, 0.307, 0.921], [5.015, 1.145, 2.157], [4.176, 6.96, 5.547], [1.822, 6.303, 5.794], [0.304, 2.126, 2.505], [1.77, 3.749, 5.01], [5.503, 5.949, 3.783], [1.135, 1.638, 4.863], [5.743, 6.698, 6.74], [8.31, 3.586, 4.495], [4.982, 4.541, 5.452], [1.384, 0.838, 7.259], [6.076, 3.306, 3.703], [6.796, 2.904, 1.247], [3.022, 5.498, 3.69], [6.431, 8.567, 5.608], [8.182, 6.326, 3.823], [4.533, 4.528, 7.313], [2.36, 8.496, 5.188], [3.633, 2.168, 6.018], [3.704, 7.707, 3.195], [0.113, 2.6, 0.025], [2.054, 0.511, 2.871], [5.053, 7.835, 0.901], [8.903, 8.627, 3.035], [3.398, 2.646, 3.391], [6.491, 5.719, 8.706], [1.563, 7.044, 1.829], [6.199, 2.694, 6.152], [7.58, 0.993, 7.473], [5.086, 3.416, 0.001], [6.314, 8.343, 3.169], [0.046, 8.081, 5.556], [3.413, 5.922, 1.261], [7.057, 6.836, 1.988]], "C": [[5.149, 1.125, 4.509], [7.893, 4.883, 8.591], [8.221, 4.453, 7.137], [2.757, 7.953, 8.623], [6.098, 1.521, 0.96], [3.919, 8.676, 8.841], [5.401, 1.92, 8.485], [2.455, 5.413, 8.227], [1.261, 3.549, 8.589], [0.246, 7.193, 7.87], [8.488, 5.464, 6.132], [2.811, 1.845, 7.427], [3.65, 4.412, 1.679], [1.257, 4.947, 8.72], [2.396, 3.201, 7.89], [3.915, 1.224, 8.574], [0.415, 6.676, 6.437], [1.316, 8.493, 8.305], [2.991, 6.556, 8.902], [7.737, 7.769, 7.703], [0.376, 6.156, 1.373], [0.14, 5.871, 8.905]], "N": [[7.45, 8.896, 8.545], [6.979, 2.882, 4.884], [0.339, 1.598, 1.11], [6.591, 6.81, 3.457], [2.794, 6.59, 2.469], [3.316, 4.167, 2.922], [7.531, 8.472, 2.166], [4.944, 8.504, 2.331], [2.803, 8.672, 3.86], [0.51, 3.014, 5.413], [4.763, 5.678, 6.35], [1.23, 0.375, 5.753], [4.217, 6.561, 4.065], [5.473, 4.596, 4.178], [2.911, 1.642, 2.254], [2.122, 5.157, 4.869], [8.88, 1.824, 7.562], [5.366, 7.775, 5.97], [6.044, 6.737, 0.928], [7.975, 3.648, 0.538], [4.929, 2.072, 3.442], [5.469, 4.659, 8.424], [3.106, 4.37, 7.679], [4.463, 1.095, 5.557], [0.71, 1.111, 3.483], [8.283, 5.179, 4.824], [7.714, 8.589, 6.391], [6.789, 6.703, 7.612], [8.871, 7.642, 4.122], [1.216, 8.467, 1.955], [4.779, 3.348, 6.233], [6.631, 3.668, 2.378], [6.373, 1.857, 7.336], [8.273, 5.808, 2.251], [6.254, 0.317, 4.333], [2.814, 7.334, 5.918], [8.873, 3.4, 3.014], [4.012, 3.342, 0.937], [2.598, 2.55, 4.717]]}}, "structure_relaxed_by_dft": {"cubic_cell_side_angstrom": 8.949, "positions_angstrom": {"B": [[0.819, 0.281, 0.758], [3.473, 1.986, 1.019], [8.832, 3.094, 6.774], [8.015, 4.178, 2.105], [7.144, 0.306, 0.924], [5.038, 1.149, 2.168], [4.179, 6.956, 5.526], [1.827, 6.294, 5.802], [0.305, 2.132, 2.515], [1.763, 3.745, 5.007], [5.483, 5.939, 3.772], [1.129, 1.634, 4.873], [5.76, 6.692, 6.716], [8.309, 3.574, 4.505], [4.966, 4.535, 5.433], [1.361, 0.847, 7.265], [6.066, 3.307, 3.703], [6.788, 2.918, 1.239], [3.024, 5.47, 3.704], [6.443, 8.567, 5.603], [8.189, 6.335, 3.843], [4.55, 4.52, 7.288], [2.36, 8.494, 5.191], [3.63, 2.176, 6.009], [3.691, 7.722, 3.167], [0.115, 2.612, 0.046], [2.026, 0.521, 2.887], [5.038, 7.857, 0.925], [8.881, 8.645, 3.055], [3.391, 2.644, 3.385], [6.492, 5.713, 8.704], [1.513, 7.091, 1.892], [6.213, 2.698, 6.157], [7.583, 0.993, 7.49], [5.109, 3.393, 8.93], [6.296, 8.343, 3.174], [0.06, 8.077, 5.569], [3.512, 5.923, 1.194], [7.051, 6.877, 2.002]], "C": [[5.145, 1.125, 4.515], [7.913, 4.883, 8.594], [8.195, 4.44, 7.142], [2.714, 7.933, 8.622], [6.098, 1.532, 0.956], [3.876, 8.686, 8.873], [5.411, 1.896, 8.474], [2.499, 5.411, 8.24], [1.284, 3.568, 8.651], [0.245, 7.186, 7.882], [8.479, 5.464, 6.143], [2.803, 1.832, 7.442], [3.687, 4.402, 1.662], [1.291, 4.969, 8.778], [2.407, 3.196, 7.93], [3.905, 1.208, 8.546], [0.424, 6.664, 6.448], [1.292, 8.466, 8.307], [3.114, 6.568, 8.778], [7.733, 7.77, 7.708], [0.354, 6.184, 1.372], [0.146, 5.892, 8.903]], "N": [[7.458, 8.89, 8.56], [6.976, 2.885, 4.888], [0.335, 1.608, 1.12], [6.581, 6.791, 3.455], [2.803, 6.627, 2.323], [3.301, 4.172, 2.894], [7.51, 8.46, 2.163], [4.932, 8.532, 2.333], [2.781, 8.656, 3.846], [0.509, 3.008, 5.42], [4.76, 5.673, 6.334], [1.231, 0.373, 5.761], [4.185, 6.551, 4.022], [5.426, 4.587, 4.154], [2.89, 1.64, 2.247], [2.134, 5.149, 4.876], [8.898, 1.827, 7.57], [5.373, 7.766, 5.955], [6.014, 6.749, 0.935], [7.978, 3.659, 0.546], [4.928, 2.075, 3.442], [5.49, 4.638, 8.402], [3.126, 4.354, 7.694], [4.463, 1.082, 5.568], [0.685, 1.119, 3.504], [8.283, 5.182, 4.83], [7.726, 8.577, 6.393], [6.784, 6.699, 7.618], [8.867, 7.646, 4.129], [1.162, 8.481, 1.974], [4.775, 3.345, 6.23], [6.64, 3.668, 2.38], [6.377, 1.845, 7.337], [8.3, 5.804, 2.251], [6.258, 0.313, 4.33], [2.817, 7.332, 5.916], [8.889, 3.409, 3.021], [4.045, 3.33, 0.936], [2.601, 2.554, 4.715]]}}, "run_times": ["melt and quenches on learned NEPs in LAMMPS, and an anneal on PET-MAD-S 1.6, 6 runs (100 atoms): 4,984 to 5,766 s each on 4 vCPUs (AMD EPYC).", "r²SCAN+rVV10 relaxation in VASP, 5 runs (100 atoms): 222 to 600 s each on 16 vCPUs (AMD EPYC, Intel Xeon).", "r²SCAN response to a field in VASP, with no result: 2,303 s on 16 vCPUs (AMD EPYC).", "r²SCAN+rVV10 elastic constants in VASP, 5 runs (100 atoms): 463 to 760 s each on 16 vCPUs (AMD EPYC, Intel Xeon).", "HSE06 levels in VASP, 3 runs (100 atoms): 55 to 94 s each on 16 vCPUs (AMD EPYC).", "r²SCAN optical spectrum in VASP, 3 runs (100 atoms): 205 to 324 s each on 16 vCPUs (AMD EPYC).", "r²SCAN response to a field in VASP, 2 runs (100 atoms): 576 to 656 s each on 16 vCPUs (AMD EPYC).", "r²SCAN+rVV10 force constants in VASP, with no result: 328 s on 16 vCPUs (AMD EPYC).", "r²SCAN+rVV10 force constants in VASP (100 atoms): 476 s on 16 vCPUs (AMD EPYC)."]}